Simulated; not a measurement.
{"formula": "LaMnC2", "space_group": "Amm2", "property": "magnetic moments under pressure", "method": {"name": "r²SCAN, from cells of slightly less and more volume with the shape and atoms relaxed, at 0 K", "program": "dft", "known_error": "In our tests of r²SCAN on three strongly magnetic metals, the net moment's fall with pressure was within 12% of the measured one in two of them, but three times too small in YFe₂, and in 29 crystals whose d ln m/d ln V was 1 or more, another meta-GGA found no magnetic order in half, and typically differed by a factor of two in the rest."}, "notes": ["The remaining notes are on the crystal's structure and ground state.", "r²SCAN can give a metal moments that are too large, or that the real one lacks, and can choose the wrong order."], "values": {"log_moment_slope_with_log_volume": 0.83, "hydrostatic_bulk_modulus_GPa": 122}, "structure": {"cell": {"a": 4.009, "b": 4.7, "c": 6.217}, "sites": [["La", "2a", 0, 0, 0], ["Mn", "2b", 0.5, 0, 0.4052], ["C", "4e", 0.5, 0.1495, 0.7148]], "relaxed_in": "r²SCAN", "starting_structure": "a calculated one from the Alexandria database"}, "ground_state": {"method": "r²SCAN", "program": "dft", "energy_above_hull_meV_per_atom": 4, "magnetic_order": "ferromagnetic"}, "notes_on_the_results": {"notes": ["With 2% less and more volume (steps of 0.02 in ln V), and the shape and atoms relaxed, in the same magnetic order, the pressure changes by +2.54 and −2.32 GPa, which is a bulk modulus of 122 GPa. Each 1% of volume changes a by 0.50%, b by 0.26% and c by 0.25%.", "The integral of the spin density's size, which is 0.97 μB per atom, changes by −1.66% when squeezed and by +1.68% when stretched, so d ln m/d ln V is 0.83. The net moment changes by −0.016 and +0.016 μB per formula unit."]}, "run_times": {"this_property": ["r²SCAN relaxation in a fixed cell, 6 runs (4 atoms, 3,528 k-points, spin-polarised): from 19 s (1 step) to 40 s (4 steps) on 16 vCPUs (AMD EPYC), summing to 2.9 min."]}}